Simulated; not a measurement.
{"formula": "Rb2AgAsS4", "space_group": "Fddd", "property": "refractive index and optical absorption", "method": {"name": "r²SCAN+rVV10 by independent particles, moved to HSE06's gap, without excitons, local fields, phonons or spin–orbit coupling", "program": "dft", "known_error": "In our tests on 54 crystals with direct gaps over 1.2 eV, it missed the refractive index measured below the gap by 3% on average, while Abbe numbers were about a quarter too high, and absorption near the edge was often only half the measured."}, "notes": ["Local fields, which are strong in a molecule or a molecular ion, would lower the index most along its bonds, and can halve the birefringence.", "The onsets share the error of HSE06's gap. In our tests on 80 compounds of Cu or Ag, HSE06 missed the measured gap by 0.35 eV on average, and was usually too narrow.", "Coordinates of k are in the reciprocal axes of the conventional cell.", "The remaining notes are on the crystal's structure and ground state.", "r²SCAN+rVV10 puts Cu's and Ag's filled d levels too high, so such a compound's gap is typically 0.6 to 1.1 eV too narrow, and can close."], "caution": "The crystal's structure or ground state is in some doubt; see the notes after the results.", "structure": {"origin_choice": 2, "cell": {"a": 6.394, "b": 12.81, "c": 22.451}, "sites": [["Rb", "16g", 0.125, 0.125, 0.4422], ["Ag", "8a", 0.125, 0.125, 0.125], ["As", "8b", 0.125, 0.125, 0.625], ["S", "32h", 0.0754, 0.2781, 0.9309]], "relaxed_in": "r²SCAN+rVV10", "starting_structure": "a calculated one from the Open Quantum Materials Database"}, "values": {"refractive_index_at_long_wavelengths": 2.03, "electronic_permittivity": 4.11, "refractive_index_at_589_nm": 2.11, "refractive_index_at_589_nm_by_polarisation": {"along a": 2.19, "along b": 2.07, "along c": 2.06}, "birefringence_at_long_wavelengths": 0.119, "birefringence_at_589_nm": 0.135, "abbe_number": 16, "onset_of_direct_absorption_at_1_per_μm_eV": 3.03, "onset_above_band_gap_eV": 0.32, "onset_of_direct_absorption_at_10_per_μm_eV": 4.19, "direct_absorption_at_589_nm_per_μm": 0, "efficiency_of_an_ideal_solar_cell_0.5_μm_thick_by_direct_absorption_percent": 3.8}, "ground_state": {"method": "r²SCAN+rVV10", "program": "dft", "energy_above_hull_meV_per_atom": 26, "magnetic_order": "none"}, "notes_on_the_results": {"notes": ["Every transition is moved up by 0.88 eV, which makes the least direct gap 2.97 eV, as in HSE06. The band gap in HSE06 is 2.72 eV, and without phonons nothing is absorbed between the two.", "The transition across r²SCAN+rVV10's least direct gap, at a point near k = (0.56, 0, 0.05), is weak: its Kane energy 2|p|²/m is 0.10 eV, as a mean over polarisations (0.00 along a, 0.00 along b and 0.29 along c). The first transition at that point whose mean Kane energy is 1 eV or more lies 1.74 eV higher.", "Some polarisation reaches 1 per μm at 2.99 eV, and at 3.08 eV all of them do, a spread of 0.09 eV. By axis, it is first reached at 3.08 eV along a, 3.04 eV along b and 2.99 eV along c.", "Up to 10 eV, the mean ε₂, smoothed by 0.1 eV, has peaks of 0.71 at 3.3 eV, 5.9 at 6.3 eV, 8.3 at 8.1 eV and 5.4 at 9.5 eV.", "Sunlight (AM1.5G) offers 3.8 mA/cm² above the band gap of 2.72 eV, of which a film 500 nm thick on a mirror, with no reflection at its front, absorbs 1.7 by direct transitions. With only the radiative loss of a perfect absorber with that gap, a film's efficiency would be 3.8%.", "The remaining notes are on the crystal's structure and ground state.", "Another structure of this formula, one from OQMD in space group P-1, lies 26 meV per atom below the crystal."]}, "run_times": {"this_property": ["HSE06 single point with band energies (16 atoms, 24 k-points, bands at 4 k-points): 15 s on 16 vCPUs (AMD EPYC).", "r²SCAN+rVV10 single point with independent-particle optics (16 atoms, 48 k-points, 24-point k-mesh for the optics, 158 bands, k·p interpolation between the k-points): 93 s on 4 vCPUs (Intel Xeon).", "r²SCAN+rVV10 single point with independent-particle optics (16 atoms, 48 k-points, 1 k-point for the optics, 30 empty bands): 35 s on 4 vCPUs (Intel Xeon).", "Together these used 13 vCPU-minutes."]}}